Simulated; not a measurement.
{"formula": "CaCrF5", "space_group": "C2/c", "property": "shifts of the vibrations at Γ with pressure", "method": {"name": "harmonic modes at Γ, from force constants by displacements in r²SCAN+U, in cells with 2% less and more volume, with the shape and atoms relaxed, in the same magnetic order", "program": "The DFT code, with our own scripts for the modes and their slopes", "known_error": "We haven't tested a magnet's slopes against measurement, but in 14 insulators without moments, half of 62 measured slopes, all under 10 cm⁻¹ per GPa, were met within 0.4."}, "notes": ["A Grüneisen parameter is −d ln ν/d ln V, and a slope is that times the frequency over the bulk modulus, both at zero pressure and 0 K.", "Under 50 cm⁻¹ neither a Grüneisen parameter nor a slope counts as a value, since a small error in the forces can change them much.", "In our tests, two codes' Grüneisen parameters differed by up to 0.15 for lines above 170 cm⁻¹, and mostly by up to 0.4 for those from 90 to 150, and none under 90 was compared. For a line near 90 cm⁻¹ that pressure softens fast, they were −5.9 and −4.4.", "Polar modes are taken at their transverse frequencies.", "The cell's angles change too, so the axes' changes needn't add up to the volume's.", "The remaining notes are on the crystal's structure and ground state.", "In our tests on five chlorides and bromides, the gap in r²SCAN with a U was up to 1.5 eV too narrow. We have tested no fluoride, whose gap may be several eV too narrow.", "r²SCAN+U can choose the wrong magnetic order, or give one to a crystal that really has none."], "structure": {"cell": {"a": 8.966, "b": 6.459, "c": 7.535, "beta": 114.91}, "sites": [["Ca", "4e", 0, 0.4554, 0.25], ["Cr", "4a", 0, 0, 0], ["F", "4e", 0, 0.0755, 0.25], ["F", "8f", 0.0124, 0.2933, 0.9712], ["F", "8f", 0.2299, 0.0219, 0.6186]], "relaxed_in": "r²SCAN+U (U = 1 eV on Cr)", "starting_structure": "a measured one from the Crystallography Open Database"}, "values": {"highest_mode_slope_cm-1_per_GPa": 9.5, "highest_mode_gruneisen_parameter": 1.22, "least_gruneisen_parameter_of_modes_from_50_cm-1": -14.7, "modes": [{"frequency_cm-1": 43, "symmetry": "Bg", "allowed_in": "Raman", "gruneisen_parameter": null, "slope_cm-1_per_GPa": null, "kinetic_energy_and_motion": "F 100%"}, {"frequency_cm-1": 50, "symmetry": "Bg", "allowed_in": "Raman", "gruneisen_parameter": null, "slope_cm-1_per_GPa": null, "kinetic_energy_and_motion": "F 99%"}, {"frequency_cm-1": 71, "symmetry": "Ag", "allowed_in": "Raman", "gruneisen_parameter": -5.1, "slope_cm-1_per_GPa": -4.5, "kinetic_energy_and_motion": "F 100%"}, {"frequency_cm-1": 124, "symmetry": "Bu", "allowed_in": "infrared", "gruneisen_parameter": 0.2, "slope_cm-1_per_GPa": 0.3, "kinetic_energy_and_motion": "F 76%, Cr 21%"}, {"frequency_cm-1": 144, "symmetry": "Bu", "allowed_in": "infrared", "gruneisen_parameter": -0.8, "slope_cm-1_per_GPa": -1.3, "kinetic_energy_and_motion": "F 57%, Ca 39%"}, {"frequency_cm-1": 146, "symmetry": "Au", "allowed_in": "infrared", "gruneisen_parameter": -0.1, "slope_cm-1_per_GPa": -0.3, "kinetic_energy_and_motion": "F 87%"}, {"frequency_cm-1": 154, "symmetry": "Ag", "allowed_in": "Raman", "gruneisen_parameter": -0.8, "slope_cm-1_per_GPa": -1.5, "kinetic_energy_and_motion": "F 99%"}, {"frequency_cm-1": 174, "symmetry": "Ag", "allowed_in": "Raman", "gruneisen_parameter": 3.3, "slope_cm-1_per_GPa": 7.1, "kinetic_energy_and_motion": "Ca 51%, F 49%"}, {"frequency_cm-1": 179, "symmetry": "Au", "allowed_in": "infrared", "gruneisen_parameter": -0.11, "slope_cm-1_per_GPa": -0.2, "kinetic_energy_and_motion": "F 81%"}, {"frequency_cm-1": 190, "symmetry": "Au", "allowed_in": "infrared", "gruneisen_parameter": -0.03, "slope_cm-1_per_GPa": -0.1, "kinetic_energy_and_motion": "F 76%"}, {"frequency_cm-1": 206, "symmetry": "Ag", "allowed_in": "Raman", "gruneisen_parameter": 2.19, "slope_cm-1_per_GPa": 5.6, "kinetic_energy_and_motion": "F 61%, Ca 39%"}, {"frequency_cm-1": 210, "symmetry": "Bu", "allowed_in": "infrared", "gruneisen_parameter": -0.21, "slope_cm-1_per_GPa": -0.6, "kinetic_energy_and_motion": "F 96%"}, {"frequency_cm-1": 229, "symmetry": "Bu", "allowed_in": "infrared", "gruneisen_parameter": 0.86, "slope_cm-1_per_GPa": 2.4, "kinetic_energy_and_motion": "F 46%, Cr 30%, Ca 24%"}, {"frequency_cm-1": 236, "symmetry": "Bg", "allowed_in": "Raman", "gruneisen_parameter": 1.07, "slope_cm-1_per_GPa": 3.1, "kinetic_energy_and_motion": "Ca 55%, F 45%"}, {"frequency_cm-1": 237, "symmetry": "Ag", "allowed_in": "Raman", "gruneisen_parameter": 0.1, "slope_cm-1_per_GPa": 0.3, "kinetic_energy_and_motion": "F 96%"}, {"frequency_cm-1": 243, "symmetry": "Bg", "allowed_in": "Raman", "gruneisen_parameter": 0.44, "slope_cm-1_per_GPa": 1.3, "kinetic_energy_and_motion": "F 52%, Ca 48%"}, {"frequency_cm-1": 248, "symmetry": "Bg", "allowed_in": "Raman", "gruneisen_parameter": 1.54, "slope_cm-1_per_GPa": 4.7, "kinetic_energy_and_motion": "F 97%"}, {"frequency_cm-1": 248, "symmetry": "Bu", "allowed_in": "infrared", "gruneisen_parameter": 0.45, "slope_cm-1_per_GPa": 1.4, "kinetic_energy_and_motion": "F 64%, Ca 27%"}, {"frequency_cm-1": 253, "symmetry": "Au", "allowed_in": "infrared", "gruneisen_parameter": 2.85, "slope_cm-1_per_GPa": 8.9, "kinetic_energy_and_motion": "F 56%, Ca 40%"}, {"frequency_cm-1": 253, "symmetry": "Bu", "allowed_in": "infrared", "gruneisen_parameter": 0.15, "slope_cm-1_per_GPa": 0.5, "kinetic_energy_and_motion": "F 71%, Ca 18%"}, {"frequency_cm-1": 263, "symmetry": "Bg", "allowed_in": "Raman", "gruneisen_parameter": 0.45, "slope_cm-1_per_GPa": 1.4, "kinetic_energy_and_motion": "F 89%"}, {"frequency_cm-1": 265, "symmetry": "Au", "allowed_in": "infrared", "gruneisen_parameter": 1.83, "slope_cm-1_per_GPa": 6.0, "kinetic_energy_and_motion": "F 93%"}, {"frequency_cm-1": 281, "symmetry": "Bg", "allowed_in": "Raman", "gruneisen_parameter": 0.85, "slope_cm-1_per_GPa": 3.0, "kinetic_energy_and_motion": "Ca 77%, F 23%"}, {"frequency_cm-1": 284, "symmetry": "Au", "allowed_in": "infrared", "gruneisen_parameter": 0.6, "slope_cm-1_per_GPa": 2.1, "kinetic_energy_and_motion": "F 60%, Cr 39%"}, {"frequency_cm-1": 314, "symmetry": "Ag", "allowed_in": "Raman", "gruneisen_parameter": 1.73, "slope_cm-1_per_GPa": 6.8, "kinetic_energy_and_motion": "F 95%"}, {"frequency_cm-1": 318, "symmetry": "Bu", "allowed_in": "infrared", "gruneisen_parameter": 1.26, "slope_cm-1_per_GPa": 5.0, "kinetic_energy_and_motion": "F 60%, Cr 31%"}, {"frequency_cm-1": 324, "symmetry": "Au", "allowed_in": "infrared", "gruneisen_parameter": 0.74, "slope_cm-1_per_GPa": 3.0, "kinetic_energy_and_motion": "F 52%, Cr 40%"}, {"frequency_cm-1": 344, "symmetry": "Bu", "allowed_in": "infrared", "gruneisen_parameter": 1.39, "slope_cm-1_per_GPa": 5.9, "kinetic_energy_and_motion": "Ca 36%, Cr 32%, F 32%"}, {"frequency_cm-1": 445, "symmetry": "Au", "allowed_in": "infrared", "gruneisen_parameter": 1.04, "slope_cm-1_per_GPa": 5.7, "kinetic_energy_and_motion": "Cr 71%, F 27%; stretches Cr–F"}, {"frequency_cm-1": 481, "symmetry": "Bg", "allowed_in": "Raman", "gruneisen_parameter": 1.44, "slope_cm-1_per_GPa": 8.6, "kinetic_energy_and_motion": "F 100%; stretches Cr–F"}, {"frequency_cm-1": 485, "symmetry": "Ag", "allowed_in": "Raman", "gruneisen_parameter": 1.46, "slope_cm-1_per_GPa": 8.8, "kinetic_energy_and_motion": "F 100%; stretches Cr–F"}, {"frequency_cm-1": 501, "symmetry": "Bu", "allowed_in": "infrared", "gruneisen_parameter": 1.37, "slope_cm-1_per_GPa": 8.5, "kinetic_energy_and_motion": "F 56%, Cr 43%; stretches Cr–F"}, {"frequency_cm-1": 507, "symmetry": "Au", "allowed_in": "infrared", "gruneisen_parameter": 1.3, "slope_cm-1_per_GPa": 8.2, "kinetic_energy_and_motion": "F 53%, Cr 47%; stretches Cr–F"}, {"frequency_cm-1": 519, "symmetry": "Bg", "allowed_in": "Raman", "gruneisen_parameter": 1.65, "slope_cm-1_per_GPa": 10.6, "kinetic_energy_and_motion": "F 97%; stretches Cr–F"}, {"frequency_cm-1": 527, "symmetry": "Bu", "allowed_in": "infrared", "gruneisen_parameter": 2.1, "slope_cm-1_per_GPa": 13.8, "kinetic_energy_and_motion": "F 79%, Cr 21%; stretches Cr–F"}, {"frequency_cm-1": 566, "symmetry": "Bu", "allowed_in": "infrared", "gruneisen_parameter": 1.27, "slope_cm-1_per_GPa": 8.9, "kinetic_energy_and_motion": "F 61%, Cr 38%; stretches Cr–F"}, {"frequency_cm-1": 588, "symmetry": "Ag", "allowed_in": "Raman", "gruneisen_parameter": 1.13, "slope_cm-1_per_GPa": 8.2, "kinetic_energy_and_motion": "F 100%; stretches Cr–F"}, {"frequency_cm-1": 600, "symmetry": "Au", "allowed_in": "infrared", "gruneisen_parameter": 1.2, "slope_cm-1_per_GPa": 8.9, "kinetic_energy_and_motion": "F 65%, Cr 35%; stretches Cr–F"}, {"frequency_cm-1": 625, "symmetry": "Bg", "allowed_in": "Raman", "gruneisen_parameter": 1.22, "slope_cm-1_per_GPa": 9.5, "kinetic_energy_and_motion": "F 97%; stretches Cr–F"}], "bulk_modulus_GPa": 81, "percent_change_of_axes_for_1_percent_of_volume": {"a": 0.27, "b": 0.39, "c": 0.32}}, "ground_state": {"method": "r²SCAN+U", "program": "dft", "energy_above_hull_meV_per_atom": 7, "magnetic_order": "antiferromagnetic"}, "notes_on_the_results": {"notes": ["A separate calculation of its harmonic spectrum, by frozen waves, found no imaginary mode at its own wavevectors."]}, "run_times": {"this_property": ["r²SCAN+U relaxation in a fixed cell, 7 runs (14 atoms, 245 k-points, spin-polarised): from 27 s (2 steps) to 51 s (4 steps) on 16 vCPUs (AMD EPYC), summing to 4.7 min.", "r²SCAN+U finite-difference Γ-point phonons with their ground state, 3 runs (14 atoms, 48 k-points, spin-polarised): 3.1 to 3.2 min each on 16 vCPUs (AMD EPYC), summing to 9.6 min.", "Together these used 3.8 vCPU-hours."]}}